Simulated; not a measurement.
{"formula": "CsPdAlF6", "space_group": "Pnma", "property": "relaxed structure and formation energy", "method": {"name": "r²SCAN", "program": "dft", "known_error": "On oxides and halides in our tests, it missed measured formation enthalpies by 0.07 eV per atom and volumes by 1% on average. Its competing phases and elements may have used one too. Put on one zero, their energies agreed within 0.13 meV per atom in nine of ten, but about one magnetic run in fifty ended in another state."}, "notes": ["The hull is built from a list of measured and predicted phases of these elements, in the same method. Most of those were relaxed by a learned potential and then loosely by DFT, which in a few left the potential's cell as it was.", "In our tests the cohesive energies of 22 transition metals missed by 0.4 eV per atom on average, and a compound carries its elements' errors in proportion.", "A label such as F1 counts that element's sites, in the structure's order.", "The formation energy is relative to bcc Cs, fcc Pd (ferromagnetic in r²SCAN, unlike the real metal; the moments lower that metal by about 10 meV per Pd atom), fcc Al and F₂ molecules.", "r²SCAN can choose the wrong magnetic order, or give one to a crystal that really has none."], "caution": "Some of these results are doubtful; see the notes after them.", "values": {"formation_energy_eV_per_atom": -2.931, "energy_above_hull_meV_per_atom": 0, "cohesive_energy_eV_per_atom": 4.45, "band_gap_eV": 1.99, "density_g_per_cm3": 4.56, "volume_Å3_per_atom": 15.4, "magnetic_order": "antiferromagnetic", "kind_of_order_is_decided_in_this_method": true, "net_moment_μB_per_formula_unit": 0.0, "dimensions_of_bonding": 3, "is_polar": false, "nearest_neighbours_Å": {"Al–F": 1.8, "Pd–F": 2.14, "Cs–F": 3.0}, "neighbours": {"Cs": "12 F at 3.00 to 3.59 Å [6 more F at 3.97 to 4.07 Å]", "Pd": "6 F (2 at 2.14 and 4 at 2.20 Å) [PdF₆ octahedron, angles 81 to 99°]", "Al": "6 F (4 at 1.80 and 2 at 1.81 Å) [AlF₆ octahedron]", "F1": "2 Al at 1.81 Å (166° apart)", "F2": "2 Pd at 2.14 Å (124° apart) and 3 Cs (1 at 3.00 and 2 at 3.59 Å)", "F3 and F4": "1 Al at 1.80 Å, 1 Pd at 2.20 Å (Al–F–Pd 132°) and 2 Cs at 3.16 to 3.33 Å"}, "shortest_distances_of_other_pairs_Å": {"Al–Al": 3.59, "Pd–Al": 3.65, "Pd–Pd": 3.78}, "lowest_mixture_of_other_formulas": [{"formula": "CsPd2F5", "space_group": "Imma", "share_of_atoms": 0.444, "formation_energy_eV_per_atom": -1.878, "structure_is_from": "the Materials Project"}, {"formula": "CsAlF4", "space_group": "P-62m", "share_of_atoms": 0.333, "formation_energy_eV_per_atom": -3.653, "structure_is_from": "the Materials Project"}, {"formula": "AlF3", "space_group": "R-3c", "share_of_atoms": 0.222, "formation_energy_eV_per_atom": -3.87, "structure_is_from": "the Materials Project"}], "energy_above_that_mixture_meV_per_atom": -18}, "structure": {"cell": {"a": 7.562, "b": 7.18, "c": 10.208}, "sites": [["Cs", "4c", 0.0009, 0.25, 0.3578], ["Pd", "4c", 0.2491, 0.25, 0.7496], ["Al", "4a", 0, 0, 0], ["F", "4c", 0.0008, 0.25, 0.0222], ["F", "4c", 0.4989, 0.25, 0.8482], ["F", "8d", 0.1676, 0.0172, 0.8754], ["F", "8d", 0.1696, 0.518, 0.1231]], "relaxed_in": "r²SCAN", "before_relaxation": {"source": "a calculated one from the Materials Project", "space_group": "Pnma", "cell": {"a": 7.624, "b": 7.28, "c": 10.448}, "sites": [["Cs", "4c", 0.0045, 0.25, 0.3603], ["Pd", "4c", 0.2445, 0.25, 0.7476], ["Al", "4a", 0, 0, 0], ["F", "4c", 0.0054, 0.25, 0.0241], ["F", "4c", 0.4928, 0.25, 0.8513], ["F", "8d", 0.163, 0.0163, 0.8728], ["F", "8d", 0.1759, 0.5217, 0.1175]]}}, "notes_on_the_results": {"notes": ["DFT reaches this structure both by itself and after a learned potential has taken the relaxation's first steps. No distortion of lower symmetry was looked for, except any that an order of spins or orbitals brings, so the crystal may be unstable against one.", "The crystal's structure is within 0.1 Å of space group Imma.", "Through its 6 F, Pd shares corners with 2 Pd (Pd–F–Pd 124°) and 4 Al. Through its 6 F, Al shares corners with 4 Pd and 2 Al (Al–F–Al 166°). That count leaves out Cs.", "Whether the band gap is direct is left open, since the calculated cell is nearly 2 copies of a smaller one, whose bands it folds together.", "Without a U, the gap in r²SCAN of a compound with moments on an open d shell can be several times too narrow."]}, "run_times": {"relaxation_and_ground_state": ["The learned potential PET-MAD, first guess at the structure, which DFT may not use (36 atoms): 20 s on 4 vCPUs (AMD EPYC).", "r²SCAN single point, 21 runs (spin-polarised): from 13 s (36 atoms, 24 k-points, light settings) to 38 s (36 atoms, 72 k-points, light settings) on 16 vCPUs (AMD EPYC), summing to 7.9 min.", "r²SCAN single point (36 atoms, 24 k-points, light settings): 22 s on 4 vCPUs (AMD EPYC).", "r²SCAN relaxation, 6 runs (36 atoms, spin-polarised): from 22 s (18 k-points, 5 steps) to 58 s (24 k-points, 10 steps) on 16 vCPUs (AMD EPYC), summing to 3.7 min.", "r²SCAN single point with band energies, 2 runs (36 atoms, 72 k-points, spin-polarised): 48 s (bands at 45 k-points) and 53 s (bands at 54 k-points) on 16 vCPUs (AMD EPYC).", "Together these used 3.6 vCPU-hours."]}}